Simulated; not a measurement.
{"formula": "RuBiSb", "space_group": "P2_1/c", "property": "band gap", "method": {"name": "HSE06, without phonons or spin–orbit coupling, but for the values that name the coupling", "program": "dft", "known_error": "In our tests on 13 compounds of Ru, Rh or Os without moments, to which it gave under 2.3 eV, HSE06's gap was always wider than the measured one, by 0.35 eV on average."}, "notes": ["HSE06's band edges were sought on its k-mesh, at points where the ground state's bands lie at or near their edges, and where its own levels pointed to a narrower gap. So a place that symmetry doesn't fix is usually taken from those bands, and is only rough.", "The change that spin–orbit coupling makes to the gap is from HSE06 made self-consistent with it.", "Coordinates of k are in the reciprocal axes of the conventional cell.", "The remaining notes are on the crystal's structure and ground state.", "The ground state's two gaps alone don't show whether spin–orbit coupling has inverted the bands."], "caution": "Some of these results are doubtful; see the notes after them.", "structure": {"cell": {"a": 6.55, "b": 6.838, "c": 6.922, "beta": 118.2}, "sites": [["Ru", "4e", 0.2414, 0.0061, 0.4929], ["Bi", "4e", 0.3403, 0.6416, 0.6773], ["Sb", "4e", 0.1553, 0.145, 0.8075]], "relaxed_in": "r²SCAN", "starting_structure": "a calculated one from the Alexandria database"}, "values": {"band_gap_eV": 0.34, "gap_type": "indirect", "valence_top_at": "zone-boundary point k = (0, 0.5, 0)", "conduction_bottom_at": "near k = (0.56, 0.01, −0.28)", "least_direct_gap_eV": 0.59, "least_direct_gap_at": "near k = (0.36, 0, 0.21)", "band_gap_with_spin_orbit_eV": 0.44, "least_direct_gap_with_spin_orbit_eV": 0.69}, "ground_state": {"method": "r²SCAN", "program": "dft", "energy_above_hull_meV_per_atom": 42, "band_gap_eV": 0.06, "band_gap_with_spin_orbit_eV": 0.16, "magnetic_order": "none"}, "notes_on_the_results": {"notes": ["In so narrow a gap the coupling may have inverted the bands, which this calculation doesn't check."]}, "run_times": {"this_property": ["HSE06 single point with band energies, 9 runs (12 atoms): from 25 s (3×3×3 k-mesh, bands at 13 k-points) to 44 s (64 k-points, bands at 10 k-points) on 16 vCPUs (AMD EPYC), summing to 5.2 min.", "HSE06+SOC single point with band energies, 3 runs (12 atoms, 36 k-points): from 2.5 min (bands at 5 k-points) to 3.1 min (bands at 14 k-points) on 32 vCPUs (AMD EPYC), summing to 8.5 min.", "Together these used 5.9 vCPU-hours."]}}